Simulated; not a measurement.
{"formula": "TiP2O7", "space_group": "P2_1/c", "property": "orbital make-up of the electronic states", "method": {"name": "r²SCAN, with Löwdin's projections of the states", "program": "our DFT code", "known_error": "In our tests on 61 crystals, our DFT code and VASP agreed within 0.05 eV on a centre and 1 point on a share nine times in ten, but another choice of orbitals often changes a share by 10 to 60% of itself, and typically moves a centre by 0.1 eV, or by 0.3 for an early metal's d and 0.7 for a metal's p."}, "notes": ["Our DFT code projects the states on free atoms' orbitals, made orthogonal by Löwdin's method, and our own script averages over energy, so counts and shares are approximate.", "A shell's centre is the mean energy of the middle 80% of its filled states, over all its element's atoms, and its marks are the means around their 10% and 90% points. Its count includes its share of the bonds, so a formally empty shell has one too.", "What a shell has below the lowest energy that is counted, as in the 2s bands of N, O and F, is left out, so its count can be short.", "Energies are from the valence-band top, and states are counted down to −12 eV. A shell may have gaps between its marks, so its centre is a mean and needn't be a level. Weight in a distant band can pull a mark far out, and the centre too.", "The shares of the highest filled and the lowest empty state are means over any states that are degenerate with them. Those within 0.3 eV can differ, since a flatter band nearby can outweigh that state.", "The rest of the states lies in shells that aren't named, such as most elements' outer s, or in no orbital, as between the atoms. Most metals' empty p shells aren't projected on, so their neighbours' counts and shares take in part of that weight.", "The remaining notes are on the crystal's structure and ground state.", "In a wide-gap oxide of Ti, V, Nb, Ta, Mo or W, the gap in r²SCAN is typically 0 to 15% below the measured edge of absorption, by our tests."], "structure": {"cell": {"a": 7.138, "b": 8.155, "c": 9.382, "beta": 109.55}, "sites": [["Ti", "4e", 0.2198, 0.0088, 0.2558], ["P", "4e", 0.18, 0.6973, 0.45], ["P", "4e", 0.4216, 0.2363, 0.5581], ["O", "4e", 0.0492, 0.5788, 0.334], ["O", "4e", 0.1418, 0.6263, 0.8957], ["O", "4e", 0.1666, 0.6724, 0.6057], ["O", "4e", 0.2916, 0.1834, 0.4012], ["O", "4e", 0.3077, 0.1467, 0.1236], ["O", "4e", 0.4019, 0.6547, 0.4598], ["O", "4e", 0.4875, 0.5911, 0.8418]], "relaxed_in": "r²SCAN", "starting_structure": "a calculated one from the Materials Project"}, "values": {"filled_shells": {"Ti 3d": {"electrons_per_atom": 1.9, "centre_eV": -3.84, "lower_mark_eV": -6.8, "upper_mark_eV": -1.2}, "P 3p": {"electrons_per_atom": 1.0, "centre_eV": -5.31, "lower_mark_eV": -8.6, "upper_mark_eV": -2.2}, "O 2p": {"electrons_per_atom": 5.0, "centre_eV": -2.9, "lower_mark_eV": -6.6, "upper_mark_eV": -0.6}}, "shares_within_0.3_eV_of_the_valence_band_top_percent": {"O 2p": 98, "Ti 3d": 1, "the rest": 1}, "shares_within_0.3_eV_of_the_conduction_band_bottom_percent": {"Ti 3d": 82, "O 2p": 12, "P 3p": 3, "the rest": 3}, "shares_of_the_highest_filled_state_percent": {"O 2p": 99, "the rest": 1}, "shares_of_the_lowest_empty_state_percent": {"Ti 3d": 83, "O 2p": 8, "P 3p": 5, "the rest": 4}}, "ground_state": {"method": "r²SCAN", "program": "our DFT code", "energy_above_hull_meV_per_atom": 10, "magnetic_order": "none"}, "notes_on_the_results": {"notes": ["The remaining notes are on the crystal's structure and ground state.", "The crystal lies 10 meV per atom above another structure of this formula, one built by analogy with a form of TiAs₂O₇, in space group P2_1/c too but with its atoms arranged differently."]}, "run_times": {"this_property": ["Our DFT code, r²SCAN single point with density of states (40 atoms, 36 k-points, 441-point k-mesh for the density of states): 73 s on 16 vCPUs (AMD EPYC)."]}}